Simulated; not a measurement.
{"formula": "Sr4Pd4Si", "space_group": "P4_2/n", "property": "electric field gradients and quadrupole couplings", "method": {"name": "r²SCAN", "program": "our DFT code", "known_error": "In our tests on 74 crystals, 83 quadrupole couplings of various elements lay typically 10% from the measured ones, and within 25% four times in five, though small ones can be far off."}, "notes": ["The gradients are for atoms at rest. Vzz is the tensor's principal value of largest size. A coupling is the size of eQVzz/h, for the isotope's tabulated quadrupole moment Q (Stone, IAEA, INDC(NDS)-0833, 2021).", "The gradient at Pd is what is left of large parts that cancel. In our repeats of gradients over 0.3 × 10²¹ V/m² that passed our other checks, our DFT code's and VASP's sizes differed by over a quarter at 3 of 36 sites of Pd and 12 of 55 of Pt."], "caution": "Some of these results are doubtful; see the notes after them.", "structure": {"origin_choice": 2, "cell": {"a": 8.87, "c": 6.111}, "sites": [["Sr", "8g", 0.0314, 0.6872, 0.1093], ["Pd", "8g", 0.0369, 0.366, 0.3972], ["Si", "2a", 0.25, 0.25, 0.25]], "relaxed_in": "r²SCAN", "starting_structure": "a calculated one from the Alexandria database"}, "values": {"sites": {"Sr": {"Vzz_1e21_V_per_m2": -7.24, "asymmetry": 0.16, "isotope": "87Sr", "quadrupole_coupling_size_MHz": 53.4, "highest_NQR_line_MHz": 8.88}, "Pd": {"Vzz_1e21_V_per_m2": -8.44, "asymmetry": 0.61, "Vzz_axis": "at 32° to its shortest bond (to Si)", "isotope": "105Pd", "quadrupole_coupling_size_MHz": 135, "highest_NQR_line_MHz": 38.0}, "Si": {"Vzz_1e21_V_per_m2": 2.15, "asymmetry": 0.0}}}, "ground_state": {"method": "r²SCAN", "program": "our DFT code", "energy_above_hull_meV_per_atom": 73, "magnetic_order": "none"}, "notes_on_the_results": {"notes": ["By Löwdin's projections, Pd's d orbitals hold 9.40 electrons, and dxy + dx²−y² − (dxz + dyz)/2 − dz² is +0.10, with z along the axis of Vzz. These counts move charge from anions to cations, so they compare only between sites with like neighbours, and to about 0.03 electron. A positive imbalance makes Vzz more positive, but uneven p orbitals, which aren't counted, often outweigh it.", "At Sr and Si, a coarser mesh of k-points may change the gradient by up to a quarter, or by 0.04 × 10²¹ V/m² where it is small."]}, "run_times": {"this_property": ["Our DFT code, r²SCAN single point with electric field gradients, 2 runs (18 atoms): 26 s (400 k-points) and 29 s (180 k-points) on 16 vCPUs (Intel Xeon).", "Our DFT code, r²SCAN single point (18 atoms, 180 k-points): 21 s on 16 vCPUs (Intel Xeon).", "Together these used 20 vCPU-minutes."]}}